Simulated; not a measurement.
{"formula": "K3YPu2S6", "space_group": "C2/m", "property": "electric field gradients and quadrupole couplings", "method": {"name": "r²SCAN+rVV10", "program": "dft", "known_error": "In our tests on 74 crystals, none a known magnet or with a U, 83 quadrupole couplings lay typically 10% from the measured ones, but small ones can be far off, and in four salts with nearly degenerate d orbitals Fe's Mössbauer splittings were mostly 1.6 to 3 times too large."}, "notes": ["The gradients are for atoms at rest. Vzz is the tensor's principal value of largest size. A coupling is the size of eQVzz/h, for the isotope's tabulated quadrupole moment Q (Stone, IAEA, INDC(NDS)-0833, 2021). A site's number counts its element's sites in the structure's order.", "Spin–orbit coupling is left out, which can move the gradients at and beside Pu. In our tests it moved some heavy elements' by next to nothing, and Bi's in Bi₂Se₃ by over half.", "The remaining notes are on the crystal's structure and ground state.", "A partly filled 5f shell has several states in r²SCAN, and a calculation can end in one that is up to 0.1 eV per atom above the lowest, with another gap and another ranking of the magnetic orders.", "r²SCAN puts the filled 5f levels of plutonium too high and the empty ones too low, so the real gap may be much wider than r²SCAN's.", "With spin–orbit coupling a gap in r²SCAN+rVV10 is usually too narrow, so it needn't be nearer the real one than the gap without.", "r²SCAN+rVV10 can choose the wrong magnetic order, or give one to a crystal that really has none."], "caution": "Some of these results are doubtful; see the notes after them.", "structure": {"cell": {"a": 7.105, "b": 12.308, "c": 7.614, "beta": 108.06}, "sites": [["K", "2a", 0, 0, 0], ["K", "4g", 0, 0.3327, 0], ["Y", "2d", 0, 0.5, 0.5], ["Pu", "4h", 0, 0.1666, 0.5], ["S", "4i", 0.2403, 0, 0.7057], ["S", "8j", 0.2327, 0.3359, 0.7056]], "relaxed_in": "r²SCAN+rVV10", "starting_structure": "a calculated one from the Alexandria database"}, "values": {"sites": {"K1": {"Vzz_1e21_V_per_m2": -1.64, "asymmetry": 0.01, "Vzz_axis": "at 45° to its shortest bond (to S)", "isotope": "39K", "quadrupole_coupling_size_MHz": 2.39, "highest_NQR_line_MHz": 1.19}, "K2": {"Vzz_1e21_V_per_m2": -1.62, "asymmetry": 0.05, "isotope": "39K", "quadrupole_coupling_size_MHz": 2.36, "highest_NQR_line_MHz": 1.18}, "Y": {"Vzz_1e21_V_per_m2": 2.03, "asymmetry": 0.04}, "Pu": {"Vzz_1e21_V_per_m2": null}, "S1": {"Vzz_1e21_V_per_m2": -0.73, "asymmetry": 0.92, "isotope": "33S", "quadrupole_coupling_size_MHz": 1.23, "highest_NQR_line_MHz": 0.694}, "S2": {"Vzz_1e21_V_per_m2": -0.95, "asymmetry": 0.43, "isotope": "33S", "quadrupole_coupling_size_MHz": 1.6, "highest_NQR_line_MHz": 0.823}}}, "ground_state": {"method": "r²SCAN+rVV10", "program": "dft", "energy_above_hull_meV_per_atom": 0, "magnetic_order": "antiferromagnetic"}, "notes_on_the_results": {"notes": ["In 10²¹ V/m², Vzz comes out as +14.6 (asymmetry 0.41) at Pu. That isn't given as a value, since the f shell may be partly filled, and this calculation can't be relied on for which of its orbitals are filled.", "The gradients are those of the magnetic state, whose order, uneven filling of the orbitals or slight distortion can give a site a gradient or an asymmetry that the structure's symmetry forbids. Where it makes a site's atoms differ, the largest is given. Vzz runs from −0.73 to +0.40 at S1 and from −0.95 to −0.33 at S2. An NQR line leaves out the hyperfine field of that order, which would split it.", "Where the asymmetry is near 1, Vzz's sign and axis say little.", "The remaining notes are on the crystal's structure and ground state.", "The ground state's moments on plutonium are the spins alone, without the orbital moments that spin–orbit coupling brings. The real moments on plutonium, and their order, may be quite different, or they may vanish.", "In its magnetic order, a distortion shifts atoms by up to 0.01 Å, which is averaged out in the structure that is given.", "The ground state's band edges weren't searched for again with spin–orbit coupling, so its gap with that may be too wide."]}, "run_times": {"this_property": ["r²SCAN+rVV10 single point with electric field gradients (48 atoms, 48 k-points, spin-polarised): 16 min on 32 vCPUs (Intel Xeon)."]}}